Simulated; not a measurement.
{"formula": "Sr3Rh8B6", "space_group": "Fmmm", "property": "surface energy and work function", "of": {"face": "(1 1 1)", "terminations": ["half a plane of Rh, with Sr at 0.39 Å beneath it as cut", "half a plane of Rh, with B at 0.38 Å and Sr at 0.46 Å beneath it as cut"]}, "method": {"name": "r²SCAN on a slab", "program": "dft", "known_error": "In our r²SCAN tests, work functions were 0.2 eV too low on average and up to 0.7 (37 faces of 16 crystals), and five elements' mean surface energies within 21% of measurement; compounds' are untested."}, "notes": ["The surface stress is rough: in our test on one face of a metal, it went from 0.8 to 1.9 N/m with the mesh and the thickness.", "The cut leaves half of one plane on each side, and a face that ends in a whole plane can have very different values.", "The slab's two sides differ, so its energy and stress are their means, and any pair of numbers is in the order of the terminations.", "The slab is bare and stoichiometric. A learned potential (PET-OMat) chose its cut and starting positions, from which r²SCAN relaxed it, with its middle held. A reconstruction may have been missed, and no other thickness was tried."], "structure": {"cell": {"a": 5.578, "b": 9.961, "c": 17.099}, "sites": [["Sr", "4a", 0, 0, 0], ["Sr", "8i", 0, 0, 0.1833], ["Rh", "8f", 0.25, 0.25, 0.25], ["Rh", "8i", 0, 0, 0.4132], ["Rh", "16j", 0.25, 0.25, 0.0842], ["B", "8h", 0, 0.3358, 0], ["B", "16m", 0, 0.1655, 0.331]], "relaxed_in": "r²SCAN", "starting_structure": "a measured one from the Crystallography Open Database", "slab": {"atoms": 102, "thickness_A": 14.0, "surface_cell": {"a": 8.99, "b": 11.42, "gamma": 98.7}}}, "values": {"mean_surface_energy_J_per_m2": 1.7, "work_function_eV": [3.01, 3.45], "mean_tensile_surface_stress_averaged_over_directions_N_per_m": 1.6, "outer_atoms_move_out_from_slab_middle_A": [{"Rh": -0.15}, {"Rh": -0.18}]}, "ground_state": {"method": "r²SCAN", "program": "dft", "energy_above_hull_meV_per_atom": 0, "magnetic_order": "none"}, "notes_on_the_results": {"notes": ["The cut breaks 23.7 Sr–Rh (3.07 to 3.32 Å), 11.8 Rh–B (2.14 to 2.18 Å), 11.8 Rh–Rh (2.79 to 2.88 Å), 11.8 Sr–B (3.23 to 3.25 Å) and 3.9 Sr–Sr (3.13 to 3.60 Å) bonds per nm², besides 3.9 Sr–B (3.34 Å) contacts, for the two new faces together.", "Another cut of this face gives 1.7 J/m², as the mean of its two sides.", "Another cut of this face gives 1.71 J/m²."]}, "run_times": {"this_property": ["The learned potential PET-OMat, first guess at the structure, which DFT may not use (17 atoms): 11 s on 4 vCPUs (AMD EPYC).", "The learned potential PET-OMat, screening and relaxations of candidate slabs, 4 runs: from 46 s (at most 184 atoms, 1 face) to 6.0 min (at most 112 atoms, 13 faces) on 16 vCPUs, summing to 9.5 min.", "r²SCAN relaxation in a fixed cell, 6 runs (cell with vacuum): from 60 s (34 atoms, 49 k-points, 6 steps) to 7.5 min (102 atoms, 20 k-points, 6 steps) on 16 vCPUs (AMD EPYC), summing to 19 min.", "r²SCAN single point, 11 runs: from 29 s (17 atoms, 800 k-points) to 6.7 min (102 atoms, 35 k-points, cell with vacuum) on 16 vCPUs (AMD EPYC), summing to 25 min.", "Together these used 14 vCPU-hours.", "These runs were for 6 cuts of its faces together."]}}